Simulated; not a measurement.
{"formula": "Sr4Pd5PtP6", "space_group": "Immm", "property": "orbital make-up of the electronic states", "method": {"name": "r²SCAN, with Löwdin's projections of the states", "program": "our DFT code", "known_error": "In our tests on 61 crystals, our DFT code and VASP agreed within 0.05 eV on a centre and 1 point on a share nine times in ten, but another choice of orbitals often changes a share by 10 to 60% of itself, and typically moves a centre by 0.1 eV, or by 0.3 for an early metal's d and 0.7 for a metal's p."}, "notes": ["Our DFT code projects the states on free atoms' orbitals, made orthogonal by Löwdin's method, and our own script averages over energy, so counts and shares are approximate.", "A shell's centre is the mean energy of the middle 80% of its filled states, over all its element's atoms, and its marks are the means around their 10% and 90% points. Its count includes its share of the bonds, so a formally empty shell has one too.", "Energies are from the Fermi level, and states are counted down to −12 eV, or −17 for P 3p. A shell may have gaps between its marks, so its centre is a mean and needn't be a level. Weight in a distant band can pull a mark far out, and the centre too.", "Densities of states are of both spins, and are converged to about 5%, except beside narrow peaks and in dips. Those at the Fermi level are averaged over about 0.1 eV, so beside a steep edge they take in its tail.", "The rest of the states lies in shells that aren't named, such as most elements' outer s, or in no orbital, as between the atoms. Most metals' empty p shells aren't projected on, so their neighbours' counts and shares take in part of that weight.", "The empty d shell of Sr is projected on for the shares, and not for the counts.", "The d shell of Sr is wide enough to take in part of the neighbours' states, so its weight at the Fermi level can be too high.", "These states are calculated without spin–orbit coupling, which would split Pt 5d."], "values": {"filled_shells": {"Pd 4d": {"electrons_per_atom": 9.3, "centre_eV": -3.3, "lower_mark_eV": -5.2, "upper_mark_eV": -1.5}, "Pt 5d": {"electrons_per_atom": 9.0, "centre_eV": -3.5, "lower_mark_eV": -5.7, "upper_mark_eV": -1.5}, "P 3p": {"electrons_per_atom": 3.9, "centre_eV": -3.83, "lower_mark_eV": -6.5, "upper_mark_eV": -0.8}}, "states_at_the_fermi_level_per_eV_per_atom": 0.31, "mean_states_per_eV_per_atom_in_ranges_from_the_fermi_level": {"−1.5 to 0 eV": 0.5, "−0.3 to 0 eV": 0.42, "0 to 0.3 eV": 0.24, "0 to 1.5 eV": 0.26}, "shares_at_the_fermi_level_percent": {"P 3p": 35, "Pd 4d": 29, "Sr 4d": 14, "Pt 5d": 13, "the rest": 9}, "states_at_the_fermi_level_per_eV_per_atom_of_its_element": {"Sr 4d": 0.17, "Pd 4d": 0.29, "Pt 5d": 0.66, "P 3p": 0.29}}, "structure": {"cell": {"a": 4.232, "b": 4.191, "c": 34.386}, "sites": [["Sr", "4i", 0, 0, 0.3225], ["Sr", "4j", 0.5, 0, 0.4273], ["Pd", "2a", 0, 0, 0], ["Pd", "4j", 0.5, 0, 0.1098], ["Pd", "4j", 0.5, 0, 0.2495], ["Pt", "2c", 0.5, 0.5, 0], ["P", "4i", 0, 0, 0.1456], ["P", "4i", 0, 0, 0.2113], ["P", "4j", 0.5, 0, 0.0401]], "relaxed_in": "r²SCAN", "starting_structure": "a calculated one, made by putting other elements into a structure from the Materials Project or the Crystallography Open Database and relaxing it with the learned potential PET-OMat"}, "ground_state": {"method": "r²SCAN", "program": "our DFT code", "energy_above_hull_meV_per_atom": 24, "magnetic_order": "none"}, "notes_on_the_results": {"notes": ["Within 1.5 eV of the Fermi level the density of states, per eV and atom and averaged over about 0.1 eV, is highest (0.68) at −1.45 eV. Within 1.5 eV of the Fermi level it is lowest (0.20) at +0.70 eV."]}, "run_times": {"this_property": ["Our DFT code, r²SCAN single point with density of states, 2 runs (16 atoms, 9×9×9 k-mesh, 16×16×16 k-mesh for the density of states): 2.0 to 2.1 min each on 16 vCPUs (AMD EPYC).", "Of these, the runs added for the analysis of the shells (methods run: r²SCAN) used 34 vCPU-minutes.", "Of these, the runs added for the analysis of the Fermi level (methods run: r²SCAN) used 32 vCPU-minutes.", "A calculation may also rest on runs that weren't added for it."]}}